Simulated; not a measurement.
{"formula": "Ti2Ge3Si", "space_group": "C222_1", "property": "dilute substitutional solute", "of": {"solute": "Ta"}, "method": {"name": "r²SCAN supercell, relaxed in a fixed cell and corrected for its strain", "program": "dft", "known_error": "In pure non-magnetic metals, plain r²SCAN missed 22 measured heats of solution by 0.13 eV on average and up to 0.5, 32 changes of volume by 0.6 Å³ and up to 3.8, with transition metals' the worst, and 18 bindings with a vacancy by 0.07 eV and up to 0.2, and all three heats at saturation were 0.3 to 0.7 eV too high; no compound was checked."}, "notes": ["One atom of Ta took the place of one of Ti or Ge or Si in a supercell of 48 atoms that repeats every 9.9 Å, and the atoms were relaxed in the fixed cell. Each of five unlike sites was calculated.", "No site between the atoms was calculated. Each relaxation kept its starting symmetry, so a lower form with less would have been missed. Zero-point motion and the entropy of vibrations are left out.", "An element's sites are numbered in the order in which the structure lists them."], "values": {"replaces": "Ti", "site": ["Ti", "4a", 0.2468, 0, 0], "heat_of_solution_from_its_element_eV": -0.93, "chemical_potential_of_the_replaced_atom_for_that_heat_from_its_element_eV": -1.33, "heat_of_solution_at_saturation_eV": 0.0, "change_of_volume_Å3_per_solute_atom": 0.5}, "structure": {"cell": {"a": 4.967, "b": 8.526, "c": 8.701}, "sites": [["Ti", "4a", 0.2468, 0, 0], ["Ti", "4b", 0, 0.2484, 0.25], ["Ge", "4b", 0, 0.5824, 0.25], ["Ge", "8c", 0.2443, 0.1661, 0.5032], ["Si", "4b", 0, 0.9156, 0.25]], "relaxed_in": "r²SCAN", "starting_structure": "an ordered model of a disordered alloy, made by putting other elements into a structure from the Materials Project or the Crystallography Open Database and relaxing it with the learned potential PET-OMat"}, "ground_state": {"method": "r²SCAN", "program": "dft", "energy_above_hull_meV_per_atom": 77, "magnetic_order": "none"}, "notes_on_the_results": {"notes": ["Its heat of solution on Ti1 is −0.93 eV, counted from bcc Ta (space group Im-3m), so dissolving it gives off heat. That is for the growth of the host that favours the solute most, with a chemical potential, counted from the element at 0 K, of −1.33 eV for Ti, in equilibrium with elemental Ge and solid TiSi from the Materials Project. It would be −0.91 eV on Ti2, 1.02 eV on Ge1, 1.04 eV on Si and 1.09 eV on Ge2, in the growth that favours each. At saturation the heat on Ti1 is 0.00 eV, with chemical potentials, counted from the elements at 0 K, of −0.93 eV for Ta and −1.33 eV for Ti, in equilibrium with elemental Ge, solid TiSi from the Materials Project and solid Ti₄TaGe₄ (structure by analogy). That heat depends on how stable solid Ti₄TaGe₄ really is, for which only a predicted structure was used. With little or no cost even then, it may dissolve far beyond the dilute limit, or form a compound that isn't listed. The host lies 77 meV per atom above its competing phases, which set the chemical potentials. Its own atoms' are on average that much higher, and one element's may be several times that, which would shift the heats.", "Relaxing moves the nearest atoms: 2 Si by 0.02 Å outwards on average; 8 Ge by 0.02 Å outwards on average. By the cell's stress and the host's bulk modulus, each atom of Ta would swell the crystal by 0.5 Å³, or 4% of a mean atom's volume. The Ta has next to no moment."]}, "run_times": {"this_property": ["Choice of a supercell: 3 s on 16 vCPUs (AMD EPYC).", "r²SCAN single point, 13 runs: from 14 s (12 atoms, 864 k-points) to 5.4 min (48 atoms, 6×6×6 k-mesh) on 16 vCPUs (AMD EPYC), summing to 23 min.", "r²SCAN relaxation in a fixed cell, 10 runs (48 atoms, 3×3×3 k-mesh): from 34 s (4 steps) to 92 s (6 steps) on 16 vCPUs (AMD EPYC), summing to 9.3 min.", "Together these used 8.7 vCPU-hours.", "Its runs, timed or not, include those on the perfect crystal, but not any shared ones behind its elements' energies and its competing phases."]}}